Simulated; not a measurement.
{"material": "amorphous Zr₀.₈Sc₀.₂O₁.₉ on Ge", "family": "amorphous insulators on silicon, germanium and other cubic channels", "design": {"channel": "Ge", "host": "Zr", "guest": "Sc", "share": 0.2, "nitrogen": 0}, "what": "one cell of amorphous Zr₀.₈Sc₀.₂O₁.₉", "formula": "Sc6Zr24O57", "method": "Quenched from the melt with the learned potential PET-MAD, which also gave the vibrations, and relaxed with its cell in r²SCAN (our DFT code). The gap with vibrations is from one snapshot, so its difference from the gap at rest is noisy. A gap is at Γ. It passes over one filled level for every 20 anions, and up to as many empty ones that are spread over fewer than ten atoms. The optical permittivity is from r²SCAN in VASP.", "check_against_measurements": {"summary": "This method failed its check, against internal photoemission from one group on 12 channels and photoemission from seven groups on silicon. Between channels, a change in the insulator's conduction edge over the channel's valence edge was 0.68 eV off (root mean square), where 0.5 was allowed and predicting no change gives 0.70. A change of insulator was 0.69 eV off for electrons, against 0.64, and 0.87 for holes, against 0.92. Without silica, both were about twice as far off as predicting no change. Against internal photoemission, the conduction edges of insulators other than silica lay 0.5 eV too low on silicon, on average, and 0.5 eV too high on germanium. Barriers for holes were 0.7 eV too high on average, and Al₂O₃'s and HfO₂'s on silicon 0.9 to 2.3 eV too high. Nine of the alloy channels weren't compared, SiGe among them. The channel's gap, which the barrier for electrons subtracts, is unchecked, as are the density, the permittivity and the bonds.", "properties": {}}, "caveats": ["By our own rule, a cell is partly crystallised if its cations' strongest Bragg peak is over half a perfect crystal's. Glassy ones have 0.15 to 0.4 of it, and some lie between.", "The hybrid's gaps of these glasses can miss those of real films by about 2 eV either way. Silica's is 9.9 eV against a measured 8.9 (Afanas'ev and Stesmans, 2000)."], "quench_ps": 13.8, "partly_crystallised": true, "density_g_cm3": 5.122, "optical_permittivity_zz": 4.576, "gap_ev": {"r2scan": 4.177, "hse06": 5.274, "dielectric_dependent_pbe0": 5.741, "dielectric_dependent_pbe0_with_vibrations": 5.524}, "cations": {"Sc": {"anions_around": 6.167, "median_bond_angstrom": 2.106}, "Zr": {"anions_around": 6.583, "median_bond_angstrom": 2.134}}, "largest_force_left_ev_angstrom": 0.042, "structure_from_learned_potential": {"lattice_angstrom": [[10.315, 0.0, 0.0], [0.0, 10.315, 0.0], [0.0, 0.0, 10.315]], "sites_fractional": [["Zr", 0.7063, 0.5328, 0.1839], ["O", 0.3817, 0.7189, 0.965], ["Zr", 0.72, 0.0349, 0.8806], ["Zr", 0.3414, 0.1033, 0.8601], ["O", 0.5156, 0.7108, 0.7386], ["Sc", 0.9966, 0.633, 0.7457], ["Zr", 0.0273, 0.6842, 0.4162], ["O", 0.841, 0.2379, 0.4747], ["O", 0.6549, 0.9609, 0.6883], ["Sc", 0.1678, 0.8936, 0.6546], ["Zr", 0.3233, 0.6499, 0.7796], ["O", 0.152, 0.7663, 0.8126], ["Zr", 0.9895, 0.1543, 0.7385], ["O", 0.6524, 0.8419, 0.9247], ["O", 0.1688, 0.8068, 0.3461], ["O", 0.0071, 0.507, 0.9181], ["O", 0.3947, 0.4858, 0.6384], ["O", 0.8296, 0.3629, 0.1995], ["O", 0.3166, 0.9694, 0.0241], ["Zr", 0.1744, 0.4213, 0.5641], ["O", 0.5646, 0.6667, 0.119], ["Sc", 0.8528, 0.8717, 0.1914], ["O", 0.3158, 0.3387, 0.4497], ["O", 0.008, 0.0121, 0.5616], ["O", 0.8201, 0.6779, 0.1239], ["Zr", 0.925, 0.1947, 0.0936], ["Zr", 0.8402, 0.8843, 0.5841], ["O", 0.7898, 0.7091, 0.6664], ["O", 0.7852, 0.172, 0.7333], ["O", 0.1978, 0.566, 0.4252], ["O", 0.3504, 0.4857, 0.894], ["Zr", 0.5788, 0.9383, 0.3461], ["O", 0.9242, 0.0697, 0.2583], ["O", 0.3915, 0.8448, 0.2377], ["Zr", 0.3781, 0.1768, 0.3618], ["Zr", 0.5025, 0.3836, 0.7765], ["O", 0.6937, 0.5115, 0.3757], ["Zr", 0.4143, 0.5506, 0.0797], ["O", 0.7273, 0.1925, 0.0196], ["O", 0.4542, 0.026, 0.4844], ["O", 0.1989, 0.0796, 0.3343], ["O", 0.0632, 0.331, 0.3735], ["O", 0.2248, 0.2544, 0.8159], ["O", 0.8752, 0.8115, 0.3868], ["O", 0.0541, 0.8096, 0.112], ["Zr", 0.8727, 0.4121, 0.3994], ["Sc", 0.2067, 0.4119, 0.2596], ["O", 0.164, 0.528, 0.7259], ["Zr", 0.1976, 0.9444, 0.1827], ["O", 0.4046, 0.5498, 0.2936], ["O", 0.5653, 0.4161, 0.1135], ["O", 0.3541, 0.2885, 0.1986], ["O", 0.0813, 0.2503, 0.5997], ["O", 0.975, 0.5179, 0.5435], ["O", 0.6329, 0.5034, 0.8679], ["O", 0.2078, 0.5347, 0.1013], ["Zr", 0.014, 0.142, 0.4148], ["O", 0.4973, 0.0809, 0.2272], ["O", 0.3513, 0.9566, 0.7303], ["Sc", 0.0009, 0.6192, 0.0779], ["O", 0.6288, 0.3768, 0.6181], ["O", 0.8952, 0.9581, 0.7749], ["O", 0.4975, 0.1873, 0.7169], ["Zr", 0.0228, 0.9013, 0.927], ["O", 0.1304, 0.0232, 0.8043], ["O", 0.4389, 0.2669, 0.9409], ["O", 0.6639, 0.8963, 0.1806], ["O", 0.307, 0.7588, 0.587], ["Zr", 0.649, 0.1745, 0.5823], ["Zr", 0.342, 0.7113, 0.3858], ["O", 0.9759, 0.5592, 0.2772], ["O", 0.5317, 0.0445, 0.9566], ["Zr", 0.4905, 0.8715, 0.6287], ["Zr", 0.7004, 0.6808, 0.8349], ["Zr", 0.1502, 0.3826, 0.9452], ["O", 0.5585, 0.2564, 0.415], ["Sc", 0.5166, 0.4365, 0.468], ["O", 0.0918, 0.3123, 0.1179], ["O", 0.86, 0.9863, 0.0174], ["O", 0.5278, 0.7759, 0.4518], ["O", 0.9798, 0.2454, 0.9071], ["Zr", 0.4945, 0.8614, 0.0524], ["O", 0.9081, 0.7277, 0.8962], ["O", 0.7212, 0.0047, 0.4624], ["O", 0.0211, 0.7703, 0.5989], ["Zr", 0.5433, 0.2198, 0.0908], ["O", 0.0881, 0.0511, 0.0628]]}, "structure_after_r2scan": {"lattice_angstrom": [[10.078, -0.14, -0.318], [-0.14, 10.54, 0.171], [-0.318, 0.171, 10.303]], "sites_fractional": [["Zr", 0.7079, 0.5496, 0.2002], ["O", 0.3874, 0.71, 0.9664], ["Zr", 0.7157, 0.0196, 0.8786], ["Zr", 0.3496, 0.0981, 0.8581], ["O", 0.5142, 0.7175, 0.7463], ["Sc", 0.9951, 0.6344, 0.7431], ["Zr", 0.0109, 0.675, 0.4117], ["O", 0.8498, 0.2258, 0.5123], ["O", 0.6585, 0.9534, 0.6867], ["Sc", 0.1664, 0.8936, 0.6512], ["Zr", 0.3282, 0.643, 0.7813], ["O", 0.1622, 0.7654, 0.8063], ["Zr", 0.9753, 0.1465, 0.7145], ["O", 0.6636, 0.8261, 0.9376], ["O", 0.1632, 0.8046, 0.348], ["O", 1.0, 0.5068, 0.9047], ["O", 0.3835, 0.4872, 0.6407], ["O", 0.7759, 0.3485, 0.2268], ["O", 0.3045, 0.9458, 0.017], ["Zr", 0.1786, 0.4205, 0.5664], ["O", 0.5632, 0.6782, 0.1517], ["Sc", 0.8625, 0.9069, 0.1981], ["O", 0.3135, 0.3398, 0.4483], ["O", 0.0118, 0.0081, 0.5523], ["O", 0.7908, 0.6024, 0.0377], ["Zr", 0.951, 0.1834, 0.0679], ["Zr", 0.8375, 0.8739, 0.5808], ["O", 0.7916, 0.704, 0.6785], ["O", 0.7766, 0.1624, 0.7458], ["O", 0.1843, 0.5646, 0.419], ["O", 0.3455, 0.4819, 0.913], ["Zr", 0.5756, 0.9494, 0.3436], ["O", 0.9265, 0.0825, 0.2537], ["O", 0.3917, 0.8538, 0.2428], ["Zr", 0.3832, 0.1961, 0.3472], ["Zr", 0.4842, 0.3653, 0.7893], ["O", 0.6921, 0.5162, 0.402], ["Zr", 0.4054, 0.5556, 0.0973], ["O", 0.7473, 0.1812, 0.0168], ["O", 0.4717, 0.0449, 0.4832], ["O", 0.2054, 0.0816, 0.3354], ["O", 0.0449, 0.3369, 0.369], ["O", 0.2683, 0.2723, 0.8175], ["O", 0.8675, 0.811, 0.3756], ["O", 0.0455, 0.8178, 0.1182], ["Zr", 0.8486, 0.3925, 0.4148], ["Sc", 0.1951, 0.4208, 0.2613], ["O", 0.1592, 0.5201, 0.73], ["Zr", 0.2053, 0.9385, 0.1898], ["O", 0.3993, 0.5561, 0.3087], ["O", 0.5609, 0.4376, 0.1206], ["O", 0.3394, 0.3159, 0.1965], ["O", 0.1026, 0.2413, 0.5963], ["O", 0.9684, 0.5126, 0.5377], ["O", 0.6108, 0.4991, 0.8551], ["O", 0.1944, 0.5501, 0.1075], ["Zr", 0.0323, 0.1462, 0.4133], ["O", 0.507, 0.1051, 0.2235], ["O", 0.3476, 0.9631, 0.7161], ["Sc", 0.9893, 0.6194, 0.0591], ["O", 0.6156, 0.3607, 0.6317], ["O", 0.9047, 0.9527, 0.7627], ["O", 0.4912, 0.1736, 0.7239], ["Zr", 0.0426, 0.9025, 0.9231], ["O", 0.138, 0.0323, 0.7985], ["O", 0.4828, 0.2511, 0.9613], ["O", 0.6675, 0.9147, 0.1811], ["O", 0.3021, 0.7567, 0.5865], ["Zr", 0.6348, 0.1699, 0.5871], ["Zr", 0.3371, 0.7123, 0.3921], ["O", 0.9238, 0.573, 0.2629], ["O", 0.5282, 0.0155, 0.9375], ["Zr", 0.4855, 0.8724, 0.6303], ["Zr", 0.7059, 0.6666, 0.8525], ["Zr", 0.1524, 0.3897, 0.9297], ["O", 0.5669, 0.273, 0.4102], ["Sc", 0.517, 0.4425, 0.4793], ["O", 0.0777, 0.3285, 0.1079], ["O", 0.8772, 0.9848, 0.0054], ["O", 0.5253, 0.7896, 0.4578], ["O", 0.0062, 0.2421, 0.8807], ["Zr", 0.4966, 0.8541, 0.0501], ["O", 0.9319, 0.7357, 0.8968], ["O", 0.7289, 0.0029, 0.4603], ["O", 0.0169, 0.765, 0.5881], ["Zr", 0.6026, 0.2496, 0.1189], ["O", 0.1049, 0.0604, 0.0655]]}, "run_times": ["r²SCAN and HSE06 on the channel's crystal in our DFT code (8 atoms): 44 s on 16 vCPUs (Intel Xeon).", "melt, quench and vibrations of the glass with PET-MAD, 6 runs (87 atoms): 1,671 to 1,768 s each on 4 vCPUs (AMD EPYC).", "r²SCAN relaxation of the glass in our DFT code, 6 runs (87 atoms): 64 to 250 s each on 16 vCPUs (AMD EPYC, Intel Xeon).", "levels of the glass in our DFT code, once with HSE06 and twice with dielectric-dependent PBE0, 6 runs (87 atoms): 143 to 413 s each on 16 vCPUs (AMD EPYC).", "melt and quench of the insulator on the channel with PET-MAD, 10 runs (220 atoms): 572 to 1,287 s each on 16 vCPUs (AMD EPYC, Intel Xeon).", "r²SCAN relaxation of the stack in our DFT code, 10 runs (220 atoms): 162 to 373 s each on 16 vCPUs (AMD EPYC, Intel Xeon)."]}